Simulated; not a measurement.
{"formula": "Y2RhIrSi2", "space_group": "Pmc2_1", "property": "electric field gradients and quadrupole couplings", "method": {"name": "r²SCAN", "program": "dft", "known_error": "These runs use's own PAW data, which differ from the ground state's."}, "notes": ["The gradients are for atoms at rest. Vzz is the tensor's principal value of largest size. A coupling is the size of eQVzz/h, for the isotope's tabulated quadrupole moment Q (Stone, IAEA, INDC(NDS)-0833, 2021). A site's number counts its element's sites in the structure's order.", "Spin–orbit coupling is left out, which can move the gradients at and beside Ir. In our tests it moved some heavy elements' by next to nothing, and Bi's in Bi₂Se₃ by over half."], "structure": {"cell": {"a": 4.231, "b": 7.406, "c": 6.875}, "sites": [["Y", "2a", 0, 0.0614, 0.0002], ["Y", "2b", 0.5, 0.4396, 0], ["Rh", "2a", 0, 0.3169, 0.3477], ["Ir", "2b", 0.5, 0.1828, 0.6552], ["Si", "2a", 0, 0.353, 0.7011], ["Si", "2b", 0.5, 0.1412, 0.2992]], "relaxed_in": "r²SCAN", "starting_structure": "a guess, made by putting other elements into another crystal's structure, and relaxing or resizing it with learned potentials"}, "values": {"sites": {"Y1": {"Vzz_1e21_V_per_m2": 1.69, "asymmetry": 0.27}, "Y2": {"Vzz_1e21_V_per_m2": -4.54, "asymmetry": 0.74}, "Rh": {"Vzz_1e21_V_per_m2": 4.89, "asymmetry": 0.62}, "Ir": {"Vzz_1e21_V_per_m2": 14.0, "asymmetry": 0.67, "Vzz_axis": "at 22° to its shortest bond (to Si)", "isotope": "191Ir", "quadrupole_coupling_size_MHz": 275, "highest_NQR_line_MHz": 148}, "Si1": {"Vzz_1e21_V_per_m2": 1.9, "asymmetry": 0.28}, "Si2": {"Vzz_1e21_V_per_m2": 1.79, "asymmetry": 0.02}}}, "ground_state": {"method": "r²SCAN", "program": "dft", "energy_above_hull_meV_per_atom": 0, "magnetic_order": "none"}, "notes_on_the_results": {"notes": ["By Löwdin's projections in the DFT code, Ir's d orbitals hold 8.05 electrons, and dxy + dx²−y² − (dxz + dyz)/2 − dz² is +0.07, with z along the axis of Vzz. These counts move charge from anions to cations, so they compare only between sites with like neighbours, and to about 0.03 electron. A positive imbalance makes Vzz more positive, but uneven p orbitals, which aren't counted, often outweigh it.", "The gradient at Ir is less sure than the known error says.", "At Y1, Y2, Rh, Si1 and Si2, a coarser mesh of k-points may change the gradient by up to a quarter, or by 0.04 × 10²¹ V/m² where it is small."]}, "run_times": {"this_property": ["r²SCAN single point with electric field gradients (12 atoms, 910 k-points): 4.3 min on 4 vCPUs (Intel Xeon).", "r²SCAN single point with electric field gradients on a coarser k-mesh as a check (12 atoms, 400 k-points): 91 s on 4 vCPUs (Intel Xeon).", "r²SCAN single point (12 atoms, 400 k-points): 54 s on 4 vCPUs (AMD EPYC).", "Together these used 27 vCPU-minutes."]}}